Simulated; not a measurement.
{"formula": "PrPm2N3", "space_group": "P-3m1", "property": "effective masses", "method": {"name": "r²SCAN without spin–orbit coupling or phonons, as the bare bands' conductivity masses, averaged over each edge's carriers at 300 K", "program": "Our DFT code and BoltzTraP2 26.3.1"}, "notes": ["A carrier's mass is the harmonic mean over directions.", "The distance to the next band is the least at one k-point, among the states within 0.1 eV of the edge.", "Real 4f levels, which are left out, can lie within the gap, and then take the place of a band edge.", "The remaining notes are on the crystal's structure and ground state.", "Pr and Pm are calculated as trivalent, with their 4f electrons held in the core, so those moments and levels are left out. Their PAW files are pslibrary's, regenerated with an added f projector that was set by agreement with VASP."], "caution": "Some of these results are doubtful; see the notes after them.", "values": {"electron_mass_mₑ": 0.12, "electron_density_of_states_mass_mₑ": 0.38, "effective_density_of_conduction_states_at_300_K_per_cm3": 5.9e+18, "conduction_bottom_at": "M", "distance_to_the_next_conduction_band_eV": 3.16, "hole_mass_mₑ": 0.44, "hole_masses_by_direction_mₑ": {"in the ab plane": 0.44, "along c": 0.46}, "hole_density_of_states_mass_mₑ": 1.2, "effective_density_of_valence_states_at_300_K_per_cm3": 3.3e+19, "valence_top_at": "Γ", "distance_to_the_next_valence_band_eV": 0.0}, "structure": {"cell": {"a": 3.634, "c": 8.904}, "sites": [["Pr", "1a", 0, 0, 0], ["Pm", "2d", "1/3", "2/3", 0.3353], ["N", "1b", 0, 0, 0.5], ["N", "2d", "1/3", "2/3", 0.829]], "relaxed_in": "r²SCAN", "starting_structure": "a calculated one from the Open Quantum Materials Database"}, "ground_state": {"method": "r²SCAN", "program": "our DFT code", "energy_above_hull_meV_per_atom": 3, "magnetic_order_without_4f_moments": "none"}, "notes_on_the_results": {"notes": ["Three bands meet at the valence top, to within 5 meV.", "The gap of these bands, 0.13 eV, is well under HSE06's, 0.58, so a light band's mass is probably too light.", "The remaining notes are on the crystal's structure and ground state.", "In r²SCAN, a gap as narrow as this crystal's is often half the real one, or less."], "on_the_method": {"known_error": "These bands' gap is far from HSE06's, which our tests don't cover, and a light band's mass can then be off by a factor of two or more."}}, "run_times": {"this_property": ["Our DFT code, r²SCAN single point with band energies, 6 runs (6 atoms, 243 k-points): from 9 s (bands at 69 k-points) to 18 s (bands at 320 k-points) on 4 vCPUs (Intel Xeon), summing to 91 s.", "BoltzTraP2, band interpolation and Boltzmann transport (6 atoms, 4 bands, 756 irreducible k-points): 33 s on 4 vCPUs (AMD EPYC).", "Together these used 8.3 vCPU-minutes."]}}